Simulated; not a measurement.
{"formula": "W3MoTe4Se4", "space_group": "P-6m2", "property": "spin–orbit splittings at the band edges", "method": {"name": "r²SCAN with spin–orbit coupling", "program": "dft", "known_error": "In our tests on 11 semiconductors with no atom heavier than tellurium, r²SCAN's split-off energies were typically 5% under the measured ones (in Carrier and Wei, arXiv:cond-mat/0403409), while its gaps are usually too narrow, and its spin splittings have had only one test against measurement (Sakano et al., arXiv:1205.3005)."}, "notes": ["The bands, and so the gap, were made self-consistent with spin–orbit coupling, with no atom moved.", "The remaining notes are on the crystal's structure and ground state.", "The ground state's two gaps alone don't show whether spin–orbit coupling has inverted the bands.", "With spin–orbit coupling a gap in r²SCAN+rVV10 is usually too narrow, unless the bands are inverted, so it needn't be nearer the real one than the gap without."], "caution": "Some of these results are doubtful; see the notes after them.", "values": {"r²SCAN_gap_without_the_coupling_eV": 0.39, "r²SCAN_gap_with_the_coupling_eV": 0.15, "valence_top_at": "K", "conduction_bottom_at": "K", "valence_spin_splitting_meV": 430, "conduction_spin_splitting_meV": 18}, "structure": {"cell": {"a": 3.416, "c": 27.348}, "sites": [["W", "1a", 0, 0, 0], ["W", "2h", "1/3", "2/3", 0.2505], ["Mo", "1b", 0, 0, 0.5], ["Te", "2g", 0, 0, 0.1829], ["Te", "2g", 0, 0, 0.3181], ["Se", "2h", "1/3", "2/3", 0.0595], ["Se", "2h", "1/3", "2/3", 0.4407]], "relaxed_in": "r²SCAN+rVV10", "starting_structure": "a calculated one from the Alexandria database"}, "ground_state": {"method": "r²SCAN+rVV10", "program": "dft", "energy_above_hull_meV_per_atom": 60, "magnetic_order": "none"}, "notes_on_the_results": {"notes": ["In so narrow a gap the coupling may have inverted the bands, which this calculation doesn't check.", "Without the coupling, neither edge is a threefold level that lies clear of the other bands, so no split-off energy is given.", "Spins at the valence edge: the next level's spin isn't opposed to the edge's. The edge and the nearest level with an opposed spin lie 432 meV apart, with their spins along [0 0 1]. The edge is a valley away from the k-points at which time reversal makes them meet, so it has no linear coefficient.", "Spins at the conduction edge: the band's two branches lie 18 meV apart, with their spins along [0 0 1]. The edge is a valley away from the k-points at which time reversal makes them meet, so it has no linear coefficient.", "The remaining notes are on the crystal's structure and ground state.", "The crystal's relaxation began in space group P3m1 with 12 atoms in the primitive cell, and ended within 0.03 Å of the higher symmetry of space group P-6m2.", "In r²SCAN+rVV10, a gap as narrow as this crystal's is often half the real one, or less."]}, "run_times": {"this_property": ["r²SCAN single point, 2 runs (12 atoms): 9 s (49 k-points) and 22 s (242 k-points) on 4 vCPUs (AMD EPYC).", "r²SCAN single point with band energies (12 atoms, 162 k-points, bands at 66 k-points): 15 s on 16 vCPUs (AMD EPYC).", "r²SCAN single point with band energies (12 atoms, 162 k-points, bands at 18 k-points): 25 s on 4 vCPUs (AMD EPYC).", "r²SCAN+SOC single point with band energies (12 atoms, 64 k-points, with a search for the band edges over many further k-points): 43 s on 16 vCPUs (AMD EPYC).", "Together these used 19 vCPU-minutes."]}}